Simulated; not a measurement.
{"formula": "Ca2Ag4InGa3", "space_group": "P-4m2", "property": "electric field gradients and quadrupole couplings", "method": {"name": "r²SCAN", "program": "dft", "known_error": "In our tests on 74 crystals, 83 quadrupole couplings of various elements lay typically 10% from the measured ones, and within 25% four times in five, though small ones can be far off."}, "notes": ["The gradients are for atoms at rest. Vzz is the tensor's principal value of largest size. A coupling is the size of eQVzz/h, for the isotope's tabulated quadrupole moment Q (Stone, IAEA, INDC(NDS)-0833, 2021). A site's number counts its element's sites in the structure's order.", "Spin–orbit coupling is left out, which can move the gradients at and beside In. In our tests it moved some heavy elements' by next to nothing, and Bi's in Bi₂Se₃ by over half."], "caution": "Some of these results are doubtful; see the notes after them.", "values": {"sites": {"Ca": {"Vzz_1e21_V_per_m2": 0.94, "asymmetry": 0.13, "isotope": "43Ca", "quadrupole_coupling_size_MHz": 0.93, "highest_NQR_line_MHz": 0.199}, "Ag1": {"Vzz_1e21_V_per_m2": null}, "Ag2": {"Vzz_1e21_V_per_m2": 1.08, "asymmetry": 0.0}, "Ag3": {"Vzz_1e21_V_per_m2": -2.68, "asymmetry": 0.01}, "In": {"Vzz_1e21_V_per_m2": -6.7, "asymmetry": 0.0, "isotope": "115In", "quadrupole_coupling_size_MHz": 125, "highest_NQR_line_MHz": 20.8}, "Ga1": {"Vzz_1e21_V_per_m2": -2.59, "asymmetry": 0.0, "Vzz_axis": "along c", "isotope": "69Ga", "quadrupole_coupling_size_MHz": 10.7, "highest_NQR_line_MHz": 5.36}, "Ga2": {"Vzz_1e21_V_per_m2": -1.27, "asymmetry": 0.08, "Vzz_axis": "along c (towards a neighbouring Ag)", "isotope": "69Ga", "quadrupole_coupling_size_MHz": 5.24, "highest_NQR_line_MHz": 2.62}}}, "structure": {"cell": {"a": 4.342, "c": 11.33}, "sites": [["Ca", "2g", 0, 0.5, 0.2405], ["Ag", "1a", 0, 0, 0], ["Ag", "1b", 0.5, 0.5, 0], ["Ag", "2g", 0, 0.5, 0.6486], ["In", "1c", 0.5, 0.5, 0.5], ["Ga", "1d", 0, 0, 0.5], ["Ga", "2g", 0, 0.5, 0.8708]], "relaxed_in": "r²SCAN", "starting_structure": "a calculated one from the Alexandria database"}, "ground_state": {"method": "r²SCAN", "program": "dft", "energy_above_hull_meV_per_atom": 74, "magnetic_order": "none"}, "notes_on_the_results": {"notes": ["In 10²¹ V/m², Vzz comes out as +1.05 (asymmetry 0.00) at Ag1. That isn't given as a value, since it changes much with the k-points.", "By Löwdin's projections, Ga1's p orbital along the axis of Vzz holds 0.93 electrons, and the two across it 0.74 each on average; Ga2's p orbital along the axis of Vzz holds 0.89 electrons, and the two across it 0.91 each on average. These counts move charge from anions to cations, so they compare only between sites with like neighbours, and to about 0.03 electron. In our tests an imbalance of under 0.2 electron followed the gradient poorly.", "At Ca, Ag2, Ag3 and In, a coarser mesh of k-points may change the gradient by up to a quarter, or by 0.04 × 10²¹ V/m² where it is small."]}, "run_times": {"this_property": ["r²SCAN single point with electric field gradients (10 atoms, 1,960 k-points): 26 s on 16 vCPUs (AMD EPYC).", "r²SCAN single point with electric field gradients (10 atoms, 864 k-points): 50 s on 4 vCPUs (AMD EPYC).", "r²SCAN single point (10 atoms, 384 k-points): 37 s on 4 vCPUs (AMD EPYC).", "Together these used 13 vCPU-minutes."]}}